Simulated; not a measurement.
{"formula": "Co3MnO8", "space_group": "R-3m", "property": "relaxed structure and formation energy", "method": {"name": "r²SCAN+U+rVV10 (U = 2.3 eV on Co and 1.7 eV on Mn)", "program": "dft", "known_error": "On oxides and halides with a U in our tests, it missed measured formation enthalpies by 0.03 eV per atom and volumes by 2% on average. Its competing phases and elements may have used any of our builds. Put on one zero, their energies agreed within 0.13 meV per atom in nine of ten, but about one magnetic run in fifty ended in another state."}, "notes": ["A learned potential took the relaxation's first steps, and DFT finished it. No distortion of lower symmetry was looked for, except any that an order of spins or orbitals brings, so the crystal may be unstable against one.", "The hull is built from a list of measured and predicted phases of these elements, in the same method. Most of those were relaxed by a learned potential and then loosely by DFT, which in a few left the potential's cell as it was.", "The energies of the metals with a U, and of O₂, F₂ and Cl₂, each have a shift that is fitted to measured formation enthalpies.", "A label such as O1 counts that element's sites, in the structure's order.", "The formation energy is relative to Co's fitted energy, Mn's fitted energy and O₂'s fitted energy.", "Its gap is called direct or indirect in the zone of the magnetic cell, which is twice as large as the crystal's primitive cell and folds its bands.", "In our tests on oxides, the gap in r²SCAN with a U missed measured ones by 0.5 eV on average, and was about as often too wide as too narrow.", "r²SCAN+U+rVV10 can choose the wrong magnetic order, or give one to a crystal that really has none."], "caution": "Some of these results are doubtful; see the notes after them.", "values": {"formation_energy_eV_per_atom": -1.042, "energy_above_hull_meV_per_atom": 175, "band_gap_eV": 1.51, "gap_is_direct": false, "least_direct_gap_eV": 1.57, "density_g_per_cm3": 4.95, "volume_Å3_per_atom": 10.06, "magnetic_order": "antiferromagnetic", "kind_of_order_is_decided_in_this_method": true, "net_moment_μB_per_formula_unit": 0.0, "dimensions_of_bonding": 2, "is_polar": false, "nearest_neighbours_Å": {"Co–O": 1.87, "Mn–O": 1.89}, "neighbours": {"Co": "6 O at 1.87 Å [CoO₆ octahedron, angles 82 to 98°]", "Mn": "6 O at 1.89 Å [MnO₆ octahedron, angles 82 to 98°]", "O1": "3 Co at 1.87 Å", "O2": "2 Co at 1.87 Å and 1 Mn at 1.89 Å"}, "shortest_distances_of_other_pairs_Å": {"Co–Co": 2.82, "Co–Mn": 2.82}, "lowest_mixture_of_other_formulas": [{"formula": "Co3O4", "space_group": "Fd-3m", "share_of_atoms": 0.583, "formation_energy_eV_per_atom": -1.294, "structure_is_from": "the Materials Project"}, {"formula": "MnO2", "space_group": "P4_2/mnm", "share_of_atoms": 0.25, "formation_energy_eV_per_atom": -1.849, "structure_is_from": "the Materials Project"}, {"formula": "O2", "share_of_atoms": 0.167}], "energy_above_that_mixture_meV_per_atom": 175}, "structure": {"cell": {"a": 5.641, "c": 13.144}, "sites": [["Co", "9d", 0.5, 0, 0.5], ["Mn", "3b", 0, 0, 0.5], ["O", "6c", 0, 0, 0.2374], ["O", "18h", 0.1648, 0.8352, 0.0955]], "relaxed_in": "r²SCAN+U+rVV10 (U = 2.3 eV on Co and 1.7 eV on Mn)", "before_relaxation": {"source": "a calculated one from the Alexandria database", "space_group": "R-3m", "cell": {"a": 5.727, "c": 14.93}, "sites": [["Co", "9d", 0.5, 0, 0.5], ["Mn", "3b", 0, 0, 0.5], ["O", "6c", 0, 0, 0.2296], ["O", "18h", 0.1637, 0.8363, 0.1032]]}}, "notes_on_the_results": {"notes": ["Through its 6 O, Co shares edges with 4 Co and 2 Mn. Through its 6 O, Mn shares edges with 6 Co.", "The strongest bonds, judged by their lengths, form layers, and the shortest contact between those is O–O at 2.98 Å.", "Another structure of this formula, one from the Materials Project in space group P6_3mc, lies 17 meV per atom below the crystal. That structure has a formation energy of −1.059 eV per atom and 9.4 Å³ per atom, and is listed with 24 atoms in its primitive cell. On its own mesh of k-points, that structure's gap is 1.3 eV in r²SCAN+U+rVV10 (a full calculation may find another magnetic order, and a gap that differs by about 1 eV).", "Occupations of the d shells' natural orbitals, out of 1 for each spin, with U = 2.3 eV on Co and 1.7 eV on Mn: Co, majority 0.99 × 3, 0.56, 0.55 and minority 0.99 × 2, 0.43, 0.41, 0.14; Mn, majority 0.99 × 3, 0.51, 0.50 and minority 0.33 × 2, 0.11 × 2, 0.10.", "The electrons with a U may settle in several states, and this is the lowest that a search found in this cell."]}, "run_times": {"relaxation_and_ground_state": ["The learned potential PET-OMat, first guess at the structure, which DFT may not use (12 atoms): 10 s on 4 vCPUs (AMD EPYC).", "r²SCAN+U+rVV10 single point, 29 runs: from 5 s (12 atoms, 4×4×4 k-mesh, light settings) to 85 s (12 atoms, 4×4×4 k-mesh, spin-polarised) on 4 vCPUs, summing to 12 min.", "r²SCAN+U+rVV10 single point, 10 runs (spin-polarised, light settings): from 5 s (24 atoms, 64 k-points) to 11 s (24 atoms, 98 k-points) on 16 vCPUs (AMD EPYC), summing to 76 s.", "r²SCAN+U+rVV10 search for the lowest filling of the orbitals, 3 runs (spin-polarised, light settings): from 51 s (24 atoms, 12 k-points) to 2.4 min (12 atoms, 16 k-points) on 4 vCPUs, summing to 4.1 min.", "r²SCAN+U+rVV10 relaxation, 11 runs (spin-polarised): from 7 s (12 atoms, 80 k-points, 2 steps) to 2.6 min (12 atoms, 7×7×7 k-mesh, 17 steps) on 16 vCPUs, summing to 7.3 min.", "r²SCAN+U+rVV10 single point (12 atoms, 4×4×4 k-mesh, spin-polarised): 7.0 min on 4 vCPUs (Intel Xeon).", "r²SCAN+U+rVV10 single point with band energies, 2 runs (24 atoms, 216 k-points, spin-polarised): 49 s (bands at 54 k-points) and 3.2 min (bands at 99 k-points) on 16 vCPUs.", "Together these used 4.9 vCPU-hours."]}}